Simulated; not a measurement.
{"formula": "AgIn2PSe2", "space_group": "I-4m2", "property": "refractive index and optical absorption", "method": {"name": "r²SCAN+rVV10 by independent particles, moved to HSE06's gap, without excitons, local fields, phonons or spin–orbit coupling", "program": "dft", "known_error": "In our tests on 54 crystals with direct gaps over 1.2 eV, it missed the refractive index measured below the gap by 3% on average, while Abbe numbers were about a quarter too high, and absorption near the edge was often only half the measured."}, "notes": ["The onsets share the error of HSE06's gap. In our tests on 80 compounds of Cu or Ag, HSE06 missed the measured gap by 0.35 eV on average, and was usually too narrow.", "The remaining notes are on the crystal's structure and ground state.", "r²SCAN+rVV10 puts Cu's and Ag's filled d levels too high, so such a compound's gap is typically 0.6 to 1.1 eV too narrow, and can close."], "caution": "Some of these results are doubtful; see the notes after them.", "structure": {"cell": {"a": 4.181, "c": 18.456}, "sites": [["Ag", "2a", 0, 0, 0], ["In", "4e", 0, 0, 0.329], ["P", "2c", 0, 0.5, 0.25], ["Se", "4f", 0, 0.5, 0.5865]], "relaxed_in": "r²SCAN+rVV10", "starting_structure": "a calculated one, made by putting other elements into a structure from the Materials Project or the Crystallography Open Database and relaxing it with the learned potential PET-OMat"}, "values": {"refractive_index_at_long_wavelengths": 2.86, "electronic_permittivity": 8.19, "refractive_index_at_589_nm": 3.02, "refractive_index_at_589_nm_by_polarisation": {"across c": 2.96, "along c": 3.13}, "birefringence_at_long_wavelengths": 0.025, "birefringence_at_589_nm": 0.166, "abbe_number": null, "onset_of_direct_absorption_at_1_per_μm_eV": 0.89, "onset_above_band_gap_eV": 0.03, "onset_of_direct_absorption_at_10_per_μm_eV": 2.26, "direct_absorption_at_589_nm_per_μm": 7.4, "efficiency_of_an_ideal_solar_cell_0.5_μm_thick_by_direct_absorption_percent": 26.4}, "ground_state": {"method": "r²SCAN+rVV10", "program": "dft", "energy_above_hull_meV_per_atom": 16, "magnetic_order": "none"}, "notes_on_the_results": {"notes": ["Every transition is moved up by 0.53 eV, which makes the least direct gap 0.86 eV, as in HSE06. That is also its band gap.", "The transition across r²SCAN+rVV10's least direct gap, at Γ, is allowed: its Kane energy 2|p|²/m is 4.2 eV, as a mean over polarisations (6.2 across c and 0.00 along c). That is summed over the 2 transitions within about 0.03 eV of the lowest.", "Some polarisation reaches 1 per μm at 0.87 eV, and at 1.22 eV all of them do, a spread of 0.35 eV. By axis, it is first reached at 0.87 eV across c and 1.22 eV along c.", "Up to 8 eV, the mean ε₂, smoothed, has peaks of 10 at 4.7 eV, 10 at 5.4 eV and 9.6 at 6.2 eV.", "Light of 589 nm lies above the direct gap, so the index there is the real part of a complex one, which we haven't tested and which can change fast with the wavelength. The mean index rises by 0.0028 from 656 to 486 nm, for an Abbe number of 727.6, which doesn't count, since the crystal absorbs at or near those wavelengths.", "Sunlight (AM1.5G) offers 52.2 mA/cm² above the band gap of 0.86 eV, of which a film 500 nm thick on a mirror, with no reflection at its front, absorbs 50.3. With only the radiative loss of a perfect absorber with that gap, a film's efficiency would be 26.4%. That is as uncertain as the absorption near the edge.", "The shift exceeds the gap that it corrects, so the strength of the absorption near the edge is uncertain."]}, "run_times": {"this_property": ["HSE06 single point, 2 runs (6 atoms, 147 k-points): 22 to 24 s each on 16 vCPUs (AMD EPYC).", "r²SCAN+rVV10 single point with independent-particle optics, 2 runs (6 atoms, 243 k-points): 40 s (1 k-point for the optics, 9 empty bands) and 4.1 min (30 empty bands) on 4 vCPUs (Intel Xeon).", "Together these used 31 vCPU-minutes."]}}